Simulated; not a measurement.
{"material": "amorphous SiO₂/largely crystalline HfO₂ with an oxide layer of 75% Sr and 25% Eu", "family": "dipole layers between amorphous silica and largely crystalline hafnia", "design": {"dopant": "Eu", "codopant": "Sr", "share": 75}, "added_cations_1e14_per_cm2": {"Eu": 1.81, "Sr": 5.44}, "method": "Learned potentials made this structure. NEP89 quenched the two films, and PET-MAD relaxed them, and then, with every mass set to 25 u, melted the middle of the stack at 5000 K, held it at 3200 K for 4.5 ps, cooled it to 1400 K in 9 ps and then to 100 K, and relaxed it. r²SCAN in VASP at 420 eV (PAW, Γ point, dipole correction) then relaxed it for up to 12 steps, towards 0.12 eV/Å. Atoms tagged 0 stayed where the potentials put them, and those tagged 2 moved as one body. A threshold shift is the vacuum step of a blank, which is the same stack with a layer of HfO₂, less this stack's. The learned potential is poor for open 4f shells, so it melted Y in place of Eu, and only the DFT relaxation tells the two apart. There Eu is trivalent, with its 4f electrons held in the core, so their levels are left out of the gap. Our DFT code has no PAW file of Eu, Gd or Yb with 4f in the core, so VASP calculated these cells. The undoped ones are our DFT code's.", "check_against_measurements": "This method missed its check: for six elements, differences between mean shifts were 0.32 V off, where 0.25 was allowed and predicting no change gives 0.44. That supports a large change's direction, and not its size. The other quantities are unchecked. No measured shift was compared for Eu. Measured with Sr alone, in other stacks: the most negative of five caps of unknown dose (Kirsch et al., Applied Physics Letters, 2008), whose shifts were 0.25 to 0.6 V in size (Sivasubramani et al., VLSI Symposium 2007).", "limits": "There is no silicon channel, gate metal or fixed charge, and the layer was put at the interface by hand. The potentials have no explicit long-range electrostatics. PET-MAD's energies favour large dipoles more than r²SCAN's do, so it probably exaggerates differences between layers. The slab's free faces can set its gap. The melt's height is fixed by an assumed volume for each oxide, which the added thickness mostly repeats.", "note": "This is one small glass. Its step scatters from glass to glass by 0.6 to 1.2 V, depending on the layer, so only the mean of many is a prediction. A state's shares are of its weight inside VASP's PAW spheres, and another division would give other shares.", "zero_of_the_shifts": "The blank only adds HfO₂ to HfO₂, which should shift nothing, yet its vacuum step lies 0.26 ± 0.05 V from that of the stack with no layer, for an unknown cause. So the zero of these shifts is unsure by about that much, and those from the blank were mostly more negative than the measured ones.", "threshold_shift_of_all_cells_V": {"mean": -1.008, "standard_error": 0.083, "cells": 128, "mean_from_the_stack_with_no_layer": -0.743}, "r2SCAN": {"vacuum_step_hafnia_less_silica_eV": -0.685, "slab_gap_eV": 4.391, "highest_filled_state_shares": {"Si": 0.0, "O": 0.93, "Hf": 0.04, "Sr": 0.02, "Eu": 0.01}, "lowest_empty_state_shares": {"Si": 0.0, "O": 0.14, "Hf": 0.86, "Sr": 0.0, "Eu": 0.0}, "threshold_shift_V": -0.795, "largest_force_left_eV_per_angstrom": 0.195, "dopants": {"Eu": {"effective_coordination_number": 5.8, "oxygen_bond_angstrom": 2.32, "share_of_its_oxygens_on_Si": 0.85, "share_of_its_oxygens_on_Hf": 0.23}, "Sr": {"effective_coordination_number": 5.85, "oxygen_bond_angstrom": 2.575, "share_of_its_oxygens_on_Si": 0.62, "share_of_its_oxygens_on_Hf": 0.55}}, "Si_O_Si_bridges": 40, "oxygens_on_one_Si": 16, "O_O_bonds": 0}, "structure_from_the_learned_potentials": {"cell_angstrom": [10.5, 10.5, 29.0], "elements": "Si O Si O O O O O O Si O O Si O O O Si O O O Si O O O Si O O O O O Si O Si Si Si Si Si Si O O O O O Si Si O O O Si O O Si O Si Si O O Si O Si O O O O Si O O O O O Si O O Hf O O O O O O O O Hf Hf O Hf O O Hf O O O O O O O O O Hf Hf Hf Hf Hf Hf Hf O Hf O O O O O Hf Hf Hf Hf O O O Hf O O O Hf O O O Hf O O O O O Hf Hf O O O O Hf O Hf O O O Sr Sr O O Eu O O O O O Sr Eu Sr Sr Sr O", "tags": "00101001100001000111111100000101000011100011011011010110011001000110111021122122111211212121211222121211122111121121221122221122221212211212122111111111111111111", "positions_angstrom": [[4.132, 8.754, 5.935], [2.688, 8.373, 5.233], [10.492, 10.286, 15.385], [7.721, 10.191, 6.296], [7.638, 8.92, 12.442], [3.812, 10.216, 6.543], [1.936, 1.716, 6.053], [4.037, 2.764, 10.235], [4.563, 9.939, 14.851], [5.612, 3.394, 6.647], [0.353, 2.418, 8.143], [10.269, 0.332, 6.649], [8.254, 7.881, 8.47], [9.583, 2.697, 10.329], [8.756, 3.938, 7.905], [3.432, 5.638, 8.353], [9.342, 2.672, 8.736], [1.676, 1.947, 10.568], [4.993, 4.882, 13.303], [6.49, 2.244, 10.736], [3.96, 9.023, 10.9], [5.685, 4.719, 10.616], [0.576, 4.344, 11.623], [1.427, 6.237, 9.972], [0.407, 1.832, 6.605], [3.043, 1.366, 8.323], [9.001, 9.326, 8.453], [4.945, 4.82, 6.223], [0.233, 7.231, 5.554], [3.274, 8.906, 12.347], [9.237, 6.753, 5.993], [3.314, 8.037, 9.786], [8.638, 3.799, 6.278], [2.546, 6.866, 8.978], [3.883, 5.871, 6.798], [1.753, 7.31, 6.08], [1.329, 5.799, 11.539], [6.717, 2.26, 12.414], [3.649, 0.135, 10.558], [9.83, 2.774, 5.778], [2.514, 5.866, 5.903], [5.71, 3.415, 8.251], [3.161, 6.221, 14.554], [3.377, 4.991, 13.519], [7.04, 8.724, 6.077], [7.18, 3.858, 12.632], [0.139, 9.218, 16.617], [8.46, 1.379, 8.259], [5.535, 3.275, 9.888], [2.779, 3.593, 14.075], [4.424, 7.41, 6.823], [6.946, 7.964, 11.38], [5.634, 8.903, 5.273], [6.144, 5.027, 12.157], [0.429, 2.756, 11.29], [9.16, 6.843, 7.616], [8.917, 5.226, 5.565], [3.088, 1.518, 9.898], [7.859, 7.589, 10.018], [3.354, 1.25, 6.754], [6.888, 8.104, 7.598], [0.701, 6.899, 12.528], [7.098, 3.296, 5.982], [4.581, 2.198, 6.243], [8.854, 0.055, 7.409], [2.843, 5.478, 12.052], [5.417, 1.841, 13.314], [1.863, 7.658, 7.7], [6.702, 6.53, 12.15], [5.537, 8.655, 10.89], [3.664, 10.076, 16.196], [8.114, 7.74, 5.33], [9.166, 1.593, 23.713], [3.749, 3.393, 19.586], [7.986, 6.876, 18.086], [6.357, 1.591, 23.763], [9.167, 5.096, 23.71], [8.02, 8.579, 20.078], [1.427, 3.342, 21.951], [3.922, 8.592, 23.714], [5.814, 5.065, 16.692], [8.206, 10.356, 18.088], [9.377, 6.888, 19.607], [10.461, 10.34, 23.339], [6.579, 1.354, 16.317], [1.043, 5.136, 17.706], [3.917, 1.598, 23.709], [5.121, 4.928, 19.63], [7.794, 1.593, 22.24], [5.893, 10.407, 19.348], [3.958, 6.841, 21.754], [6.85, 8.61, 16.269], [9.172, 8.594, 23.713], [2.526, 3.463, 17.886], [0.312, 1.294, 15.962], [3.914, 5.096, 23.714], [6.356, 5.091, 23.764], [3.952, 3.349, 21.754], [6.841, 1.516, 18.268], [5.211, 6.842, 23.34], [6.759, 8.816, 18.238], [2.545, 5.093, 22.238], [9.34, 3.349, 19.492], [6.682, 5.267, 18.409], [3.856, 6.646, 19.643], [6.677, 3.343, 21.95], [10.464, 6.842, 23.335], [0.094, 6.973, 17.926], [9.01, 10.02, 14.807], [8.079, 1.617, 20.104], [0.052, 1.483, 19.305], [9.203, 3.341, 21.756], [1.495, 8.476, 17.97], [1.353, 1.744, 17.664], [7.794, 5.093, 22.239], [3.867, 10.39, 19.484], [9.206, 10.341, 21.756], [1.107, 5.093, 23.761], [10.472, 3.352, 17.689], [9.395, 10.352, 19.693], [1.106, 1.591, 23.767], [6.363, 8.594, 23.765], [6.68, 10.341, 21.948], [5.206, 3.343, 23.337], [2.642, 5.078, 20.144], [2.068, 10.423, 18.345], [6.682, 6.844, 21.953], [5.214, 10.341, 23.338], [1.43, 10.343, 21.951], [3.956, 10.339, 21.757], [0.119, 8.749, 19.6], [9.206, 6.844, 21.753], [10.462, 5.086, 19.532], [2.549, 8.594, 22.24], [2.543, 1.593, 22.24], [0.391, 5.417, 15.899], [8.036, 5.167, 20.128], [1.433, 6.844, 21.946], [5.487, 7.247, 18.64], [10.457, 3.341, 23.34], [2.922, 1.602, 20.12], [7.798, 8.593, 22.241], [1.113, 8.591, 23.763], [3.029, 8.559, 19.964], [0.276, 1.958, 12.655], [9.561, 10.29, 12.341], [3.078, 1.043, 13.323], [7.851, 1.283, 12.959], [2.668, 6.678, 17.975], [2.084, 8.003, 13.849], [4.494, 9.654, 17.555], [3.035, 1.092, 16.209], [0.985, 9.931, 14.117], [2.633, 8.764, 16.107], [5.025, 2.322, 18.505], [9.071, 7.417, 15.937], [6.808, 10.471, 14.629], [4.811, 3.02, 15.781], [0.203, 3.459, 14.565], [4.741, 7.162, 16.113], [7.716, 3.426, 18.241]]}, "structure_after_r2SCAN": {"cell_angstrom": [10.5, 10.5, 29.0], "elements": "Si O Si O O O O O O Si O O Si O O O Si O O O Si O O O Si O O O O O Si O Si Si Si Si Si Si O O O O O Si Si O O O Si O O Si O Si Si O O Si O Si O O O O Si O O O O O Si O O Hf O O O O O O O O Hf Hf O Hf O O Hf O O O O O O O O O Hf Hf Hf Hf Hf Hf Hf O Hf O O O O O Hf Hf Hf Hf O O O Hf O O O Hf O O O Hf O O O O O Hf Hf O O O O Hf O Hf O O O Sr Sr O O Eu O O O O O Sr Eu Sr Sr Sr O", "tags": "00101001100001000111111100000101000011100011011011010110011001000110111021122122111211212121211222121211122111121121221122221122221212211212122111111111111111111", "positions_angstrom": [[4.132, 8.754, 5.935], [2.688, 8.373, 5.233], [10.923, 10.248, 14.947], [7.721, 10.191, 6.296], [7.777, 8.992, 12.292], [3.812, 10.216, 6.543], [1.936, 1.716, 6.053], [4.146, 2.694, 10.276], [5.002, 9.923, 14.394], [5.612, 3.394, 6.647], [0.353, 2.418, 8.143], [10.269, 0.332, 6.649], [8.254, 7.881, 8.47], [9.632, 2.683, 10.316], [8.756, 3.938, 7.905], [3.432, 5.638, 8.353], [9.342, 2.672, 8.736], [1.735, 1.973, 10.53], [4.985, 4.866, 13.152], [6.692, 2.368, 10.567], [4.065, 8.978, 10.817], [5.689, 4.787, 10.545], [0.594, 4.373, 11.55], [1.43, 6.301, 9.993], [0.407, 1.832, 6.605], [3.043, 1.366, 8.323], [9.001, 9.326, 8.453], [4.945, 4.82, 6.223], [0.233, 7.231, 5.554], [3.498, 8.651, 12.257], [9.237, 6.753, 5.993], [3.398, 8.041, 9.678], [8.638, 3.799, 6.278], [2.546, 6.866, 8.978], [3.883, 5.871, 6.798], [1.753, 7.31, 6.08], [1.206, 5.878, 11.552], [6.972, 2.37, 12.215], [3.647, 0.09, 10.555], [9.83, 2.774, 5.778], [2.514, 5.866, 5.903], [5.71, 3.415, 8.251], [3.342, 6.032, 14.715], [3.379, 4.936, 13.524], [7.04, 8.724, 6.077], [7.311, 4.002, 12.5], [0.641, 9.061, 16.043], [8.46, 1.379, 8.259], [5.584, 3.318, 9.859], [2.841, 3.491, 13.908], [4.424, 7.41, 6.823], [7.011, 8.013, 11.308], [5.634, 8.903, 5.273], [6.174, 5.1, 12.073], [0.487, 2.778, 11.266], [9.16, 6.843, 7.616], [8.917, 5.226, 5.565], [3.141, 1.502, 9.895], [7.916, 7.517, 9.998], [3.354, 1.25, 6.754], [6.888, 8.104, 7.598], [0.462, 6.993, 12.439], [7.098, 3.296, 5.982], [4.581, 2.198, 6.243], [8.854, 0.055, 7.409], [2.692, 5.72, 12.247], [5.69, 1.925, 13.097], [1.863, 7.658, 7.7], [6.648, 6.638, 12.146], [5.666, 8.733, 10.712], [4.144, 10.099, 15.738], [8.114, 7.74, 5.33], [9.75, 1.666, 23.132], [4.272, 3.461, 19.033], [8.572, 6.954, 17.549], [6.941, 1.664, 23.182], [9.751, 5.169, 23.13], [8.597, 8.642, 19.526], [2.011, 3.415, 21.37], [4.506, 8.665, 23.133], [6.564, 5.169, 16.067], [8.747, 10.423, 17.549], [9.969, 6.931, 19.041], [11.045, 10.413, 22.759], [7.122, 1.516, 15.856], [1.562, 5.205, 17.021], [4.501, 1.671, 23.128], [5.651, 4.952, 18.94], [8.378, 1.666, 21.659], [6.458, 10.407, 18.834], [4.542, 6.914, 21.173], [7.329, 8.645, 15.794], [9.757, 8.667, 23.132], [3.091, 3.548, 17.332], [0.749, 1.196, 15.626], [4.498, 5.169, 23.134], [6.94, 5.164, 23.183], [4.536, 3.422, 21.173], [7.378, 1.558, 17.788], [5.795, 6.916, 22.759], [7.34, 8.848, 17.755], [3.13, 5.167, 21.657], [9.92, 3.402, 18.921], [7.28, 5.353, 17.846], [4.421, 6.706, 19.073], [7.261, 3.416, 21.369], [11.048, 6.916, 22.754], [0.688, 6.998, 17.404], [9.437, 10.031, 14.379], [8.643, 1.673, 19.551], [0.591, 1.572, 18.765], [9.787, 3.414, 21.175], [2.043, 8.503, 17.5], [1.941, 1.793, 17.155], [8.378, 5.166, 21.658], [4.431, 10.496, 18.938], [9.79, 10.414, 21.175], [1.691, 5.166, 23.18], [11.038, 3.387, 17.07], [9.957, 10.424, 19.135], [1.691, 1.665, 23.186], [6.947, 8.667, 23.184], [7.264, 10.415, 21.367], [5.79, 3.416, 22.757], [3.228, 5.149, 19.606], [2.57, 10.464, 17.833], [7.266, 6.917, 21.372], [5.798, 10.414, 22.757], [2.014, 10.416, 21.37], [4.541, 10.412, 21.176], [0.65, 8.804, 19.059], [9.791, 6.917, 21.172], [11.033, 5.102, 18.895], [3.133, 8.667, 21.659], [3.127, 1.666, 21.66], [0.597, 5.464, 15.33], [8.616, 5.239, 19.554], [2.017, 6.918, 21.365], [6.069, 7.279, 18.09], [11.041, 3.414, 22.759], [3.408, 1.684, 19.556], [8.382, 8.666, 21.66], [1.697, 8.664, 23.182], [3.606, 8.63, 19.403], [0.381, 1.971, 12.618], [9.84, 10.263, 11.972], [3.237, 1.148, 13.148], [8.17, 1.414, 12.628], [3.21, 6.728, 17.472], [2.201, 7.813, 13.737], [5.007, 9.73, 17.07], [3.516, 1.12, 15.739], [1.385, 9.964, 13.65], [3.129, 8.795, 15.685], [5.514, 2.236, 18.055], [9.426, 7.394, 15.273], [7.186, 10.479, 14.218], [5.283, 3.108, 15.375], [-0.163, 3.303, 14.568], [5.295, 7.208, 15.546], [8.28, 3.473, 17.703]]}, "run_times": ["melt and quench of 2 cells with the learned potential PET-MAD, 64 runs (161 atoms): 1,931 to 5,747 s each on 4 vCPUs (AMD EPYC, Intel Xeon).", "r²SCAN relaxation in VASP, 128 runs (161 atoms): 1,063 to 5,224 s each on 16 vCPUs (AMD EPYC, Intel Xeon).", "HSE06 single point in VASP, 4 runs (161 atoms): 1,303 to 2,457 s each on 16 vCPUs (AMD EPYC, Intel Xeon)."]}